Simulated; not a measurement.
{"formula": "LaNi4P2", "space_group": "P4_2/mnm", "property": "plasma frequency and Fermi velocity", "method": {"name": "r²SCAN", "program": "The DFT code and BoltzTraP2 26.3.1", "known_error": "In our tests on 28 metals, its plasma frequencies missed the measured ones by 13% in the median and were mostly too high, most of all in the magnets Fe and FeSn, at 1.7 and 2.6 times the measured."}, "notes": ["BoltzTraP2 interpolated the bands from 1800 irreducible k-points. The sums over the Fermi surface are at 300 K, without spin–orbit coupling. The plasma frequency is Drude's, unscreened. All electrons are taken to have one mean free path λ, which isn't calculated. Correlations that make electrons heavier are left out."], "structure": {"cell": {"a": 7.33, "c": 3.568}, "sites": [["La", "2a", 0, 0, 0], ["Ni", "8i", 0.1577, 0.587, 0], ["P", "4f", 0.2774, 0.2774, 0]], "relaxed_in": "r²SCAN", "starting_structure": "a calculated one from the Alexandria database"}, "values": {"plasma_frequency_eV": 2.62, "rms_fermi_velocity_1e5_m_per_s": 2.05, "resistivity_times_mean_free_path_1e-16_ohm_m2": 16.7, "lowest_plasma_frequency_eV": 2.44, "highest_plasma_frequency_eV": 2.95, "resistivity_times_mean_free_path_along_best_axis_1e-16_ohm_m2": 15.3, "resistivity_times_mean_free_path_along_worst_axis_1e-16_ohm_m2": 17.5}, "ground_state": {"method": "r²SCAN", "program": "dft", "energy_above_hull_meV_per_atom": 95, "magnetic_order": "none"}, "notes_on_the_results": {"notes": ["The plasma frequency is 2.44 eV in the ab plane and 2.95 along c, with a root mean square of 2.62. On their own k-mesh, these sums have 0.86 states per eV and atom at the Fermi level.", "The resistivity times λ is 17.5 × 10⁻¹⁶ Ω m² in the ab plane and 15.3 along c, with a harmonic mean of 16.7."]}, "run_times": {"this_property": ["r²SCAN single point with band energies (14 atoms, 224 k-points, bands at 54 k-points): 41 s on 4 vCPUs (Intel Xeon).", "r²SCAN single point with band energies, 10 runs (14 atoms, 224 k-points): from 18 s (bands at 120 k-points) to 60 s (bands at 600 k-points) on 16 vCPUs (Intel Xeon), summing to 5.1 min.", "BoltzTraP2, band interpolation and Boltzmann transport, 5 runs (14 atoms): from 3 s (8 bands, 54 irreducible k-points) to 36 s (9 bands, 1,800 irreducible k-points) on 4 vCPUs (AMD EPYC), summing to 54 s.", "Together these used 88 vCPU-minutes."]}}